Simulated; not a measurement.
{"material": "amorphous Sr₀.₉Tb₀.₁O₁.₀₅ on GaN", "family": "amorphous insulators on GaN and silicon carbide", "design": {"channel": "GaN", "host": "Sr", "guest": "Tb", "share": 0.1, "nitrogen": 0}, "what": "one periodic stack of amorphous Sr₀.₉Tb₀.₁O₁.₀₅ and GaN(0001), with two interfaces", "formula": "Ga120Sr50Tb6H18N120O68", "method": "Quenched from the melt with the learned potential PET-MAD, and partly relaxed in r²SCAN (our DFT code) with the channel's inner planes held. The barriers use this stack's line-up, HSE06 edges for the channel, and dielectric-dependent PBE0 edges for the vibrating glass. The channel is two mirrored halves, whose backs are capped with hydrogen and face each other across a gap.", "check_against_measurements": {"summary": "Barriers for holes were compared with 18 photoemission values from three groups, mostly of simple oxides on GaN. A change of insulator within one group's values was 0.63 eV off, against 1.03 eV for predicting no change, but among the metal oxides alone it was hardly better than predicting no change. Barriers for electrons failed the same check (1.6 eV off, no better than no change), and oxynitrides, the interface's own dipole and the other properties are unchecked.", "properties": {"barrier for holes": {"bar": "missed, with an error in a change of 0.63 eV, where 0.5 was allowed and predicting no change gives 1.03", "least_change_taken_as_resolved": "0.65 eV"}}, "failed": {"barrier for electrons": "an error in a change of 1.63 eV, against a bar of 0.50 and 1.60 for predicting no change"}}, "known_limit": "Against 12 measured cases on GaN and SiC, ten of this method's conduction edges were within about 0.8 eV, as often high as low. MgO's was about 3 eV too low, and that of an oxide of Al and Ti 1.5 eV too high. So a change in the barrier for electrons between insulators was no better than predicting none. Where our DFT code holds a lanthanide's 4f shell in the core, it uses pslibrary's PAW files with an added f projector. That projector was set by agreement with VASP, so a repeat in VASP isn't wholly independent.", "caveats": ["The learned potential treated Tb as Y. DFT has Tb with its 4f shell in the core, so the edges leave out any 4f levels.", "By our own rule, a cell is partly crystallised if its cations' strongest Bragg peak is over half a perfect crystal's. Glassy ones have 0.15 to 0.4 of it, and some lie between.", "The hybrid's gaps of these glasses can miss those of real films by about 2 eV either way. Silica's is 9.9 eV against a measured 8.9 (Afanas'ev and Stesmans, 2000), and MgO's barriers on GaN are 2.3 eV for holes and 0.1 for electrons, against a measured 1.2 and 2.8 (Supardan and colleagues, 2019)."], "quench_ps": 13.8, "partly_crystallised": false, "strongest_bragg_peak_of_the_cations": 0.305, "barriers_ev": {"electrons": 0.519, "holes": 0.485}, "r2scan_gap_at_one_k_point_ev": 1.886, "largest_force_left_ev_angstrom": 0.168, "structure_from_learned_potential": {"lattice_angstrom": [[9.567, 5.524, 0.0], [-9.567, 5.524, 0.0], [0.0, 0.0, 54.713]], "sites_fractional": [["Ga", 0.0011, 0.5015, 0.5037], ["Ga", 0.1656, 0.8298, 0.5154], ["Ga", 0.0042, 0.9989, 0.5169], ["Ga", 0.1699, 0.3492, 0.5145], ["Ga", 0.333, 0.6598, 0.5014], ["Ga", 0.3398, 0.1829, 0.5154], ["Ga", 0.5058, 0.5073, 0.5155], ["Ga", 0.6658, 0.8398, 0.5147], ["Ga", 0.4896, 0.9973, 0.5133], ["Ga", 0.6743, 0.3248, 0.5137], ["Ga", 0.8299, 0.6658, 0.5159], ["Ga", 0.8382, 0.1618, 0.5139], ["N", 0.1686, 0.6687, 0.499], ["N", 0.3263, 0.0042, 0.5023], ["N", 0.1667, 0.1754, 0.5037], ["N", 0.3397, 0.4964, 0.499], ["N", 0.4964, 0.8339, 0.5004], ["N", 0.5126, 0.3416, 0.5023], ["N", 0.6688, 0.6737, 0.5023], ["N", 0.838, 0.9975, 0.502], ["N", 0.6661, 0.1555, 0.5012], ["N", 0.8327, 0.5006, 0.5012], ["N", 0.9999, 0.8297, 0.5029], ["N", 0.9976, 0.3318, 0.5003], ["Ga", 0.1662, 0.6698, 0.4629], ["Ga", 0.332, 0.0013, 0.4664], ["Ga", 0.1662, 0.1664, 0.4671], ["Ga", 0.3344, 0.4947, 0.4638], ["Ga", 0.5046, 0.8381, 0.4644], ["Ga", 0.5013, 0.3342, 0.4665], ["Ga", 0.6667, 0.6676, 0.4666], ["Ga", 0.8349, 0.9991, 0.4663], ["Ga", 0.667, 0.1654, 0.4657], ["Ga", 0.8291, 0.5003, 0.4648], ["Ga", 0.9993, 0.8332, 0.4669], ["Ga", 0.9995, 0.3295, 0.4644], ["N", 0.0, 0.5, 0.4536], ["N", 0.1667, 0.8333, 0.4536], ["N", 0.0, 0.0, 0.4536], ["N", 0.1667, 0.3333, 0.4536], ["N", 0.3333, 0.6667, 0.4536], ["N", 0.3333, 0.1667, 0.4536], ["N", 0.5, 0.5, 0.4536], ["N", 0.6667, 0.8333, 0.4536], ["N", 0.5, 0.0, 0.4536], ["N", 0.6667, 0.3333, 0.4536], ["N", 0.8333, 0.6667, 0.4536], ["N", 0.8333, 0.1667, 0.4536], ["Ga", 0.0, 0.5, 0.4179], ["Ga", 0.1667, 0.8333, 0.4179], ["Ga", 0.0, 0.0, 0.4179], ["Ga", 0.1667, 0.3333, 0.4179], ["Ga", 0.3333, 0.6667, 0.4179], ["Ga", 0.3333, 0.1667, 0.4179], ["Ga", 0.5, 0.5, 0.4179], ["Ga", 0.6667, 0.8333, 0.4179], ["Ga", 0.5, 0.0, 0.4179], ["Ga", 0.6667, 0.3333, 0.4179], ["Ga", 0.8333, 0.6667, 0.4179], ["Ga", 0.8333, 0.1667, 0.4179], ["N", 0.1667, 0.6667, 0.4062], ["N", 0.3333, 1.0, 0.4062], ["N", 0.1667, 0.1667, 0.4062], ["N", 0.3333, 0.5, 0.4062], ["N", 0.5, 0.8333, 0.4062], ["N", 0.5, 0.3333, 0.4062], ["N", 0.6667, 0.6667, 0.4062], ["N", 0.8333, 1.0, 0.4062], ["N", 0.6667, 0.1667, 0.4062], ["N", 0.8333, 0.5, 0.4062], ["N", 0.0, 0.8333, 0.4062], ["N", 1.0, 0.3333, 0.4062], ["Ga", 0.1667, 0.6667, 0.3704], ["Ga", 0.3333, 1.0, 0.3704], ["Ga", 0.1667, 0.1667, 0.3704], ["Ga", 0.3333, 0.5, 0.3704], ["Ga", 0.5, 0.8333, 0.3704], ["Ga", 0.5, 0.3333, 0.3704], ["Ga", 0.6667, 0.6667, 0.3704], ["Ga", 0.8333, 1.0, 0.3704], ["Ga", 0.6667, 0.1667, 0.3704], ["Ga", 0.8333, 0.5, 0.3704], ["Ga", 0.0, 0.8333, 0.3704], ["Ga", 1.0, 0.3333, 0.3704], ["N", 0.0, 0.5, 0.3587], ["N", 0.1667, 0.8333, 0.3587], ["N", 0.0, 0.0, 0.3587], ["N", 0.1667, 0.3333, 0.3587], ["N", 0.3333, 0.6667, 0.3587], ["N", 0.3333, 0.1667, 0.3587], ["N", 0.5, 0.5, 0.3587], ["N", 0.6667, 0.8333, 0.3587], ["N", 0.5, 0.0, 0.3587], ["N", 0.6667, 0.3333, 0.3587], ["N", 0.8333, 0.6667, 0.3587], ["N", 0.8333, 0.1667, 0.3587], ["Ga", 0.0, 0.5, 0.3229], ["Ga", 0.1667, 0.8333, 0.3229], ["Ga", 0.0, 0.0, 0.3229], ["Ga", 0.1667, 0.3333, 0.3229], ["Ga", 0.3333, 0.6667, 0.3229], ["Ga", 0.3333, 0.1667, 0.3229], ["Ga", 0.5, 0.5, 0.3229], ["Ga", 0.6667, 0.8333, 0.3229], ["Ga", 0.5, 0.0, 0.3229], ["Ga", 0.6667, 0.3333, 0.3229], ["Ga", 0.8333, 0.6667, 0.3229], ["Ga", 0.8333, 0.1667, 0.3229], ["N", 0.1667, 0.6667, 0.3112], ["N", 0.3333, 1.0, 0.3112], ["N", 0.1667, 0.1667, 0.3112], ["N", 0.3333, 0.5, 0.3112], ["N", 0.5, 0.8333, 0.3112], ["N", 0.5, 0.3333, 0.3112], ["N", 0.6667, 0.6667, 0.3112], ["N", 0.8333, 1.0, 0.3112], ["N", 0.6667, 0.1667, 0.3112], ["N", 0.8333, 0.5, 0.3112], ["N", 0.0, 0.8333, 0.3112], ["N", 1.0, 0.3333, 0.3112], ["H", 0.3333, 1.0, 0.2926], ["H", 0.1667, 0.1667, 0.2926], ["H", 0.3333, 0.5, 0.2926], ["H", 0.5, 0.8333, 0.2926], ["H", 0.6667, 0.6667, 0.2926], ["H", 0.6667, 0.1667, 0.2926], ["H", 0.8333, 0.5, 0.2926], ["H", 0.0, 0.8333, 0.2926], ["H", 1.0, 0.3333, 0.2926], ["Ga", 0.0062, 0.4976, 0.9997], ["Ga", 0.1613, 0.8286, 0.9983], ["Ga", 0.0001, 0.9987, 0.9968], ["Ga", 0.1692, 0.3314, 0.0048], ["Ga", 0.3383, 0.671, 0.9992], ["Ga", 0.3537, 0.1657, 0.0002], ["Ga", 0.4866, 0.484, 0.9984], ["Ga", 0.6655, 0.8383, 0.998], ["Ga", 0.4898, 0.0139, 0.0024], ["Ga", 0.6676, 0.3316, 0.0076], ["Ga", 0.8203, 0.6568, 0.9976], ["Ga", 0.8263, 0.1645, 0.9973], ["N", 0.1681, 0.6665, 0.0115], ["N", 0.3169, 0.9903, 0.0143], ["N", 0.1756, 0.1648, 0.0096], ["N", 0.3317, 0.5013, 0.0123], ["N", 0.5012, 0.8451, 0.0108], ["N", 0.5029, 0.3331, 0.0139], ["N", 0.6548, 0.6615, 0.01], ["N", 0.8362, 0.0027, 0.0103], ["N", 0.6663, 0.1651, 0.0136], ["N", 0.8369, 0.499, 0.0116], ["N", 0.9908, 0.8264, 0.0096], ["N", 0.9979, 0.3259, 0.0114], ["Ga", 0.1679, 0.6679, 0.0469], ["Ga", 0.3306, 0.9979, 0.0487], ["Ga", 0.1672, 0.164, 0.0471], ["Ga", 0.3345, 0.5019, 0.0479], ["Ga", 0.5007, 0.8347, 0.0468], ["Ga", 0.4985, 0.3336, 0.049], ["Ga", 0.6652, 0.6664, 0.0461], ["Ga", 0.8339, 0.0002, 0.0462], ["Ga", 0.6672, 0.1646, 0.0489], ["Ga", 0.8362, 0.5029, 0.0479], ["Ga", 0.9992, 0.8326, 0.046], ["Ga", 0.9981, 0.332, 0.0475], ["N", 0.0, 0.5, 0.0592], ["N", 0.1667, 0.8333, 0.0592], ["N", 0.0, 0.0, 0.0592], ["N", 0.1667, 0.3333, 0.0592], ["N", 0.3333, 0.6667, 0.0592], ["N", 0.3333, 0.1667, 0.0592], ["N", 0.5, 0.5, 0.0592], ["N", 0.6667, 0.8333, 0.0592], ["N", 0.5, 0.0, 0.0592], ["N", 0.6667, 0.3333, 0.0592], ["N", 0.8333, 0.6667, 0.0592], ["N", 0.8333, 0.1667, 0.0592], ["Ga", 0.0, 0.5, 0.0949], ["Ga", 0.1667, 0.8333, 0.0949], ["Ga", 0.0, 0.0, 0.0949], ["Ga", 0.1667, 0.3333, 0.0949], ["Ga", 0.3333, 0.6667, 0.0949], ["Ga", 0.3333, 0.1667, 0.0949], ["Ga", 0.5, 0.5, 0.0949], ["Ga", 0.6667, 0.8333, 0.0949], ["Ga", 0.5, 0.0, 0.0949], ["Ga", 0.6667, 0.3333, 0.0949], ["Ga", 0.8333, 0.6667, 0.0949], ["Ga", 0.8333, 0.1667, 0.0949], ["N", 0.1667, 0.6667, 0.1066], ["N", 0.3333, 1.0, 0.1066], ["N", 0.1667, 0.1667, 0.1066], ["N", 0.3333, 0.5, 0.1066], ["N", 0.5, 0.8333, 0.1066], ["N", 0.5, 0.3333, 0.1066], ["N", 0.6667, 0.6667, 0.1066], ["N", 0.8333, 1.0, 0.1066], ["N", 0.6667, 0.1667, 0.1066], ["N", 0.8333, 0.5, 0.1066], ["N", 0.0, 0.8333, 0.1066], ["N", 1.0, 0.3333, 0.1066], ["Ga", 0.1667, 0.6667, 0.1424], ["Ga", 0.3333, 1.0, 0.1424], ["Ga", 0.1667, 0.1667, 0.1424], ["Ga", 0.3333, 0.5, 0.1424], ["Ga", 0.5, 0.8333, 0.1424], ["Ga", 0.5, 0.3333, 0.1424], ["Ga", 0.6667, 0.6667, 0.1424], ["Ga", 0.8333, 1.0, 0.1424], ["Ga", 0.6667, 0.1667, 0.1424], ["Ga", 0.8333, 0.5, 0.1424], ["Ga", 0.0, 0.8333, 0.1424], ["Ga", 1.0, 0.3333, 0.1424], ["N", 0.0, 0.5, 0.1541], ["N", 0.1667, 0.8333, 0.1541], ["N", 0.0, 0.0, 0.1541], ["N", 0.1667, 0.3333, 0.1541], ["N", 0.3333, 0.6667, 0.1541], ["N", 0.3333, 0.1667, 0.1541], ["N", 0.5, 0.5, 0.1541], ["N", 0.6667, 0.8333, 0.1541], ["N", 0.5, 0.0, 0.1541], ["N", 0.6667, 0.3333, 0.1541], ["N", 0.8333, 0.6667, 0.1541], ["N", 0.8333, 0.1667, 0.1541], ["Ga", 0.0, 0.5, 0.1899], ["Ga", 0.1667, 0.8333, 0.1899], ["Ga", 0.0, 0.0, 0.1899], ["Ga", 0.1667, 0.3333, 0.1899], ["Ga", 0.3333, 0.6667, 0.1899], ["Ga", 0.3333, 0.1667, 0.1899], ["Ga", 0.5, 0.5, 0.1899], ["Ga", 0.6667, 0.8333, 0.1899], ["Ga", 0.5, 0.0, 0.1899], ["Ga", 0.6667, 0.3333, 0.1899], ["Ga", 0.8333, 0.6667, 0.1899], ["Ga", 0.8333, 0.1667, 0.1899], ["N", 0.1667, 0.6667, 0.2016], ["N", 0.3333, 1.0, 0.2016], ["N", 0.1667, 0.1667, 0.2016], ["N", 0.3333, 0.5, 0.2016], ["N", 0.5, 0.8333, 0.2016], ["N", 0.5, 0.3333, 0.2016], ["N", 0.6667, 0.6667, 0.2016], ["N", 0.8333, 1.0, 0.2016], ["N", 0.6667, 0.1667, 0.2016], ["N", 0.8333, 0.5, 0.2016], ["N", 0.0, 0.8333, 0.2016], ["N", 1.0, 0.3333, 0.2016], ["H", 0.3333, 1.0, 0.2202], ["H", 0.1667, 0.1667, 0.2202], ["H", 0.3333, 0.5, 0.2202], ["H", 0.5, 0.8333, 0.2202], ["H", 0.6667, 0.6667, 0.2202], ["H", 0.6667, 0.1667, 0.2202], ["H", 0.8333, 0.5, 0.2202], ["H", 0.0, 0.8333, 0.2202], ["H", 1.0, 0.3333, 0.2202], ["Sr", 0.1944, 0.7904, 0.659], ["Sr", 0.3266, 0.8404, 0.7755], ["O", 0.0331, 0.3149, 0.593], ["O", 0.5787, 0.4981, 0.6058], ["Sr", 0.2315, 0.8423, 0.8886], ["Sr", 0.5528, 0.4955, 0.6874], ["O", 0.0441, 0.2707, 0.8246], ["O", 0.3631, 0.6794, 0.9664], ["O", 0.6358, 0.8687, 0.5469], ["O", 0.1824, 0.4495, 0.5425], ["Sr", 0.6157, 0.1938, 0.8844], ["O", 0.1932, 0.8208, 0.6131], ["O", 0.6574, 0.7415, 0.8524], ["O", 0.1861, 0.143, 0.5953], ["Sr", 0.7934, 0.4001, 0.9478], ["Sr", 0.8978, 0.8359, 0.8766], ["Sr", 0.4662, 0.5949, 0.6307], ["O", 0.9925, 0.0394, 0.6599], ["O", 0.4537, 0.1137, 0.975], ["Sr", 0.7997, 0.61, 0.631], ["O", 0.3399, 0.0494, 0.6568], ["O", 0.4374, 0.266, 0.7072], ["O", 0.0144, 0.9813, 0.55], ["O", 0.1362, 0.622, 0.6968], ["Sr", 0.8378, 0.0323, 0.9381], ["Sr", 0.8113, 0.2738, 0.6189], ["Tb", 0.6602, 0.083, 0.5644], ["Sr", 0.5467, 0.8279, 0.6842], ["Sr", 0.7871, 0.8322, 0.8123], ["Sr", 0.8937, 0.8643, 0.6909], ["Sr", 0.6116, 0.8275, 0.7444], ["O", 0.1146, 0.7424, 0.7545], ["O", 0.3648, 0.388, 0.6571], ["Sr", 0.5223, 0.4802, 0.8571], ["Sr", 0.2316, 0.1677, 0.6809], ["Sr", 0.2117, 0.1625, 0.8224], ["O", 0.8875, 0.8465, 0.6043], ["Sr", 0.5124, 0.9396, 0.9484], ["O", 0.3421, 0.4994, 0.8371], ["O", 0.4261, 0.4012, 0.9686], ["O", 0.7662, 0.9767, 0.7078], ["O", 0.1682, 0.7797, 0.5473], ["O", 0.6922, 0.4065, 0.9054], ["Sr", 0.6093, 0.3977, 0.5679], ["Sr", 0.781, 0.9289, 0.6334], ["O", 0.8842, 0.3304, 0.8705], ["O", 0.7556, 0.0354, 0.5961], ["O", 0.7233, 0.0462, 0.8171], ["O", 0.8336, 0.9665, 0.7704], ["Sr", 0.672, 0.7221, 0.5734], ["O", 0.0066, 0.6046, 0.9204], ["O", 0.4902, 0.2538, 0.8502], ["O", 0.4598, 0.9786, 0.5467], ["O", 0.3496, 0.7706, 0.9169], ["O", 0.1369, 0.9615, 0.9112], ["Sr", 0.11, 0.4777, 0.8462], ["Sr", 0.0312, 0.9236, 0.7654], ["O", 0.3545, 0.711, 0.6518], ["Sr", 0.2941, 0.3841, 0.5749], ["O", 0.7552, 0.8, 0.914], ["O", 0.6906, 0.3952, 0.6591], ["O", 0.553, 0.1544, 0.5964], ["Sr", 0.2942, 0.0289, 0.5698], ["Sr", 0.2211, 0.4806, 0.6755], ["Sr", 0.3641, 0.7187, 0.5551], ["O", 0.9751, 0.3435, 0.7697], ["Sr", 0.4752, 0.2808, 0.6298], ["Sr", 0.5543, 0.8261, 0.8903], ["O", 0.29, 0.9934, 0.8054], ["Sr", 0.1394, 0.5619, 0.6142], ["O", 0.6668, 0.7238, 0.6595], ["Sr", 0.459, 0.9442, 0.6236], ["Sr", 0.8682, 0.1184, 0.8514], ["O", 0.717, 0.2972, 0.5454], ["Sr", 0.9589, 0.5556, 0.7785], ["Sr", 0.5816, 0.6271, 0.9463], ["O", 0.8746, 0.1663, 0.5474], ["Tb", 0.8923, 0.5087, 0.8883], ["Sr", 0.8808, 0.1668, 0.6756], ["O", 0.9994, 0.4113, 0.6532], ["O", 0.3702, 0.638, 0.5938], ["Tb", 0.9719, 0.0947, 0.5795], ["O", 0.1462, 0.1899, 0.7805], ["O", 0.6539, 0.0413, 0.9114], ["O", 0.7803, 0.6075, 0.9653], ["O", 0.423, 0.6838, 0.7792], ["Sr", 0.0911, 0.7967, 0.8252], ["O", 0.1769, 0.8354, 0.9644], ["O", 0.9099, 0.7288, 0.7961], ["Sr", 0.9642, 0.4106, 0.5605], ["O", 0.4339, 0.8973, 0.8584], ["Tb", 0.1841, 0.6594, 0.9456], ["O", 0.9523, 0.7028, 0.6693], ["O", 0.8014, 0.6277, 0.5486], ["O", 0.8163, 0.3036, 0.7031], ["O", 0.4949, 0.5362, 0.5481], ["Sr", 0.1143, 0.9839, 0.6271], ["Sr", 0.2655, 0.2351, 0.7375], ["O", 0.3697, 0.2305, 0.5478], ["O", 0.1463, 0.3234, 0.7123], ["Sr", 0.9153, 0.2063, 0.7315], ["Tb", 0.9246, 0.1626, 0.7913], ["O", 0.669, 0.8527, 0.9648], ["O", 0.0166, 0.4909, 0.967], ["O", 0.4762, 0.6298, 0.7121], ["O", 0.4156, 0.8613, 0.7323], ["O", 0.9895, 0.9767, 0.8396], ["Sr", 0.9916, 0.7424, 0.5766], ["Sr", 0.2671, 0.5915, 0.731], ["Tb", 0.9136, 0.4905, 0.6805], ["Sr", 0.2505, 0.0952, 0.946], ["Sr", 0.4649, 0.7471, 0.8276], ["Sr", 0.9541, 0.7907, 0.9389], ["O", 0.1469, 0.6186, 0.8102], ["O", 0.7817, 0.1733, 0.9657], ["Sr", 0.23, 0.4595, 0.7938], ["Sr", 0.2041, 0.8464, 0.7174], ["Sr", 0.5743, 0.1822, 0.686], ["O", 0.1074, 0.9997, 0.7213], ["Sr", 0.5043, 0.0821, 0.827], ["O", 0.0064, 0.6934, 0.8659], ["O", 0.022, 0.0161, 0.9635], ["O", 0.6631, 0.0532, 0.6535], ["O", 0.9045, 0.5107, 0.5986]]}, "structure_after_r2scan": {"lattice_angstrom": [[9.567, 5.524, 0.0], [-9.567, 5.524, 0.0], [0.0, 0.0, 54.713]], "sites_fractional": [["Ga", 0.0017, 0.5014, 0.5047], ["Ga", 0.1633, 0.8298, 0.515], ["Ga", 0.0025, 0.9988, 0.5165], ["Ga", 0.1673, 0.3486, 0.5139], ["Ga", 0.331, 0.6579, 0.5023], ["Ga", 0.3377, 0.1825, 0.5152], ["Ga", 0.5034, 0.5067, 0.5153], ["Ga", 0.6638, 0.8397, 0.5147], ["Ga", 0.4871, 0.9966, 0.5131], ["Ga", 0.6728, 0.3253, 0.5136], ["Ga", 0.8277, 0.6656, 0.5157], ["Ga", 0.8362, 0.161, 0.5138], ["N", 0.1679, 0.6688, 0.499], ["N", 0.3245, 0.0042, 0.5021], ["N", 0.1651, 0.1752, 0.5033], ["N", 0.3378, 0.4954, 0.4988], ["N", 0.494, 0.8328, 0.5004], ["N", 0.5113, 0.3414, 0.5022], ["N", 0.6667, 0.6735, 0.5021], ["N", 0.8363, 0.9972, 0.5018], ["N", 0.6643, 0.1554, 0.5013], ["N", 0.8329, 0.5007, 0.5012], ["N", 0.9979, 0.8295, 0.5026], ["N", 0.995, 0.3306, 0.5], ["Ga", 0.1661, 0.6695, 0.4632], ["Ga", 0.3316, 0.0013, 0.4664], ["Ga", 0.166, 0.1666, 0.4671], ["Ga", 0.3344, 0.4952, 0.4639], ["Ga", 0.5039, 0.8375, 0.4647], ["Ga", 0.5013, 0.3344, 0.4665], ["Ga", 0.6666, 0.6678, 0.4666], ["Ga", 0.8346, 0.9991, 0.4664], ["Ga", 0.6668, 0.1652, 0.4659], ["Ga", 0.8297, 0.5005, 0.4652], ["Ga", 0.999, 0.8331, 0.4669], ["Ga", 0.9991, 0.3298, 0.4645], ["N", 0.0, 0.5, 0.4536], ["N", 0.1667, 0.8333, 0.4536], ["N", 0.0, 0.0, 0.4536], ["N", 0.1667, 0.3333, 0.4536], ["N", 0.3333, 0.6667, 0.4536], ["N", 0.3333, 0.1667, 0.4536], ["N", 0.5, 0.5, 0.4536], ["N", 0.6667, 0.8333, 0.4536], ["N", 0.5, 0.0, 0.4536], ["N", 0.6667, 0.3333, 0.4536], ["N", 0.8333, 0.6667, 0.4536], ["N", 0.8333, 0.1667, 0.4536], ["Ga", 0.0, 0.5, 0.4179], ["Ga", 0.1667, 0.8333, 0.4179], ["Ga", 0.0, 0.0, 0.4179], ["Ga", 0.1667, 0.3333, 0.4179], ["Ga", 0.3333, 0.6667, 0.4179], ["Ga", 0.3333, 0.1667, 0.4179], ["Ga", 0.5, 0.5, 0.4179], ["Ga", 0.6667, 0.8333, 0.4179], ["Ga", 0.5, 0.0, 0.4179], ["Ga", 0.6667, 0.3333, 0.4179], ["Ga", 0.8333, 0.6667, 0.4179], ["Ga", 0.8333, 0.1667, 0.4179], ["N", 0.1667, 0.6667, 0.4062], ["N", 0.3333, 1.0, 0.4062], ["N", 0.1667, 0.1667, 0.4062], ["N", 0.3333, 0.5, 0.4062], ["N", 0.5, 0.8333, 0.4062], ["N", 0.5, 0.3333, 0.4062], ["N", 0.6667, 0.6667, 0.4062], ["N", 0.8333, 1.0, 0.4062], ["N", 0.6667, 0.1667, 0.4062], ["N", 0.8333, 0.5, 0.4062], ["N", 0.0, 0.8333, 0.4062], ["N", 1.0, 0.3333, 0.4062], ["Ga", 0.1667, 0.6667, 0.3704], ["Ga", 0.3333, 1.0, 0.3704], ["Ga", 0.1667, 0.1667, 0.3704], ["Ga", 0.3333, 0.5, 0.3704], ["Ga", 0.5, 0.8333, 0.3704], ["Ga", 0.5, 0.3333, 0.3704], ["Ga", 0.6667, 0.6667, 0.3704], ["Ga", 0.8333, 1.0, 0.3704], ["Ga", 0.6667, 0.1667, 0.3704], ["Ga", 0.8333, 0.5, 0.3704], ["Ga", 0.0, 0.8333, 0.3704], ["Ga", 1.0, 0.3333, 0.3704], ["N", 0.0, 0.5, 0.3587], ["N", 0.1667, 0.8333, 0.3587], ["N", 0.0, 0.0, 0.3587], ["N", 0.1667, 0.3333, 0.3587], ["N", 0.3333, 0.6667, 0.3587], ["N", 0.3333, 0.1667, 0.3587], ["N", 0.5, 0.5, 0.3587], ["N", 0.6667, 0.8333, 0.3587], ["N", 0.5, 0.0, 0.3587], ["N", 0.6667, 0.3333, 0.3587], ["N", 0.8333, 0.6667, 0.3587], ["N", 0.8333, 0.1667, 0.3587], ["Ga", 0.0, 0.5, 0.3229], ["Ga", 0.1667, 0.8333, 0.3229], ["Ga", 0.0, 0.0, 0.3229], ["Ga", 0.1667, 0.3333, 0.3229], ["Ga", 0.3333, 0.6667, 0.3229], ["Ga", 0.3333, 0.1667, 0.3229], ["Ga", 0.5, 0.5, 0.3229], ["Ga", 0.6667, 0.8333, 0.3229], ["Ga", 0.5, 0.0, 0.3229], ["Ga", 0.6667, 0.3333, 0.3229], ["Ga", 0.8333, 0.6667, 0.3229], ["Ga", 0.8333, 0.1667, 0.3229], ["N", 0.1667, 0.6667, 0.3112], ["N", 0.3333, 1.0, 0.3112], ["N", 0.1667, 0.1667, 0.3112], ["N", 0.3333, 0.5, 0.3112], ["N", 0.5, 0.8333, 0.3112], ["N", 0.5, 0.3333, 0.3112], ["N", 0.6667, 0.6667, 0.3112], ["N", 0.8333, 1.0, 0.3112], ["N", 0.6667, 0.1667, 0.3112], ["N", 0.8333, 0.5, 0.3112], ["N", 0.0, 0.8333, 0.3112], ["N", 1.0, 0.3333, 0.3112], ["H", 0.3333, 1.0, 0.2926], ["H", 0.1667, 0.1667, 0.2926], ["H", 0.3333, 0.5, 0.2926], ["H", 0.5, 0.8333, 0.2926], ["H", 0.6667, 0.6667, 0.2926], ["H", 0.6667, 0.1667, 0.2926], ["H", 0.8333, 0.5, 0.2926], ["H", 0.0, 0.8333, 0.2926], ["H", 1.0, 0.3333, 0.2926], ["Ga", 0.0093, 0.4989, 0.9993], ["Ga", 0.1648, 0.8286, 0.9986], ["Ga", 0.0062, 0.0031, 0.9967], ["Ga", 0.1704, 0.333, 0.0051], ["Ga", 0.3411, 0.6719, 0.9991], ["Ga", 0.3525, 0.1631, 0.0017], ["Ga", 0.4896, 0.4862, 0.9973], ["Ga", 0.6686, 0.8398, 0.9976], ["Ga", 0.4928, 0.0151, 0.0028], ["Ga", 0.6669, 0.3308, 0.0064], ["Ga", 0.8265, 0.6613, 0.9971], ["Ga", 0.8287, 0.1668, 0.9978], ["N", 0.1708, 0.6665, 0.0117], ["N", 0.3198, 0.9891, 0.0147], ["N", 0.1783, 0.1674, 0.0104], ["N", 0.335, 0.502, 0.0119], ["N", 0.5044, 0.8464, 0.0108], ["N", 0.5036, 0.3349, 0.0137], ["N", 0.6587, 0.663, 0.0094], ["N", 0.8398, 0.0043, 0.0102], ["N", 0.6679, 0.1665, 0.0139], ["N", 0.8377, 0.4993, 0.0108], ["N", 0.9958, 0.83, 0.0095], ["N", 0.9999, 0.328, 0.0117], ["Ga", 0.168, 0.6679, 0.0469], ["Ga", 0.3308, 0.9975, 0.049], ["Ga", 0.1672, 0.1644, 0.0473], ["Ga", 0.3352, 0.5022, 0.0476], ["Ga", 0.5012, 0.835, 0.0467], ["Ga", 0.4993, 0.3344, 0.0487], ["Ga", 0.6656, 0.6665, 0.0458], ["Ga", 0.8342, 0.0004, 0.0461], ["Ga", 0.6674, 0.1653, 0.0489], ["Ga", 0.8359, 0.5025, 0.0474], ["Ga", 0.9995, 0.8329, 0.0459], ["Ga", 0.9983, 0.3324, 0.0476], ["N", 0.0, 0.5, 0.0592], ["N", 0.1667, 0.8333, 0.0592], ["N", 0.0, 0.0, 0.0592], ["N", 0.1667, 0.3333, 0.0592], ["N", 0.3333, 0.6667, 0.0592], ["N", 0.3333, 0.1667, 0.0592], ["N", 0.5, 0.5, 0.0592], ["N", 0.6667, 0.8333, 0.0592], ["N", 0.5, 0.0, 0.0592], ["N", 0.6667, 0.3333, 0.0592], ["N", 0.8333, 0.6667, 0.0592], ["N", 0.8333, 0.1667, 0.0592], ["Ga", 0.0, 0.5, 0.0949], ["Ga", 0.1667, 0.8333, 0.0949], ["Ga", 0.0, 0.0, 0.0949], ["Ga", 0.1667, 0.3333, 0.0949], ["Ga", 0.3333, 0.6667, 0.0949], ["Ga", 0.3333, 0.1667, 0.0949], ["Ga", 0.5, 0.5, 0.0949], ["Ga", 0.6667, 0.8333, 0.0949], ["Ga", 0.5, 0.0, 0.0949], ["Ga", 0.6667, 0.3333, 0.0949], ["Ga", 0.8333, 0.6667, 0.0949], ["Ga", 0.8333, 0.1667, 0.0949], ["N", 0.1667, 0.6667, 0.1066], ["N", 0.3333, 1.0, 0.1066], ["N", 0.1667, 0.1667, 0.1066], ["N", 0.3333, 0.5, 0.1066], ["N", 0.5, 0.8333, 0.1066], ["N", 0.5, 0.3333, 0.1066], ["N", 0.6667, 0.6667, 0.1066], ["N", 0.8333, 1.0, 0.1066], ["N", 0.6667, 0.1667, 0.1066], ["N", 0.8333, 0.5, 0.1066], ["N", 0.0, 0.8333, 0.1066], ["N", 1.0, 0.3333, 0.1066], ["Ga", 0.1667, 0.6667, 0.1424], ["Ga", 0.3333, 1.0, 0.1424], ["Ga", 0.1667, 0.1667, 0.1424], ["Ga", 0.3333, 0.5, 0.1424], ["Ga", 0.5, 0.8333, 0.1424], ["Ga", 0.5, 0.3333, 0.1424], ["Ga", 0.6667, 0.6667, 0.1424], ["Ga", 0.8333, 1.0, 0.1424], ["Ga", 0.6667, 0.1667, 0.1424], ["Ga", 0.8333, 0.5, 0.1424], ["Ga", 0.0, 0.8333, 0.1424], ["Ga", 1.0, 0.3333, 0.1424], ["N", 0.0, 0.5, 0.1541], ["N", 0.1667, 0.8333, 0.1541], ["N", 0.0, 0.0, 0.1541], ["N", 0.1667, 0.3333, 0.1541], ["N", 0.3333, 0.6667, 0.1541], ["N", 0.3333, 0.1667, 0.1541], ["N", 0.5, 0.5, 0.1541], ["N", 0.6667, 0.8333, 0.1541], ["N", 0.5, 0.0, 0.1541], ["N", 0.6667, 0.3333, 0.1541], ["N", 0.8333, 0.6667, 0.1541], ["N", 0.8333, 0.1667, 0.1541], ["Ga", 0.0, 0.5, 0.1899], ["Ga", 0.1667, 0.8333, 0.1899], ["Ga", 0.0, 0.0, 0.1899], ["Ga", 0.1667, 0.3333, 0.1899], ["Ga", 0.3333, 0.6667, 0.1899], ["Ga", 0.3333, 0.1667, 0.1899], ["Ga", 0.5, 0.5, 0.1899], ["Ga", 0.6667, 0.8333, 0.1899], ["Ga", 0.5, 0.0, 0.1899], ["Ga", 0.6667, 0.3333, 0.1899], ["Ga", 0.8333, 0.6667, 0.1899], ["Ga", 0.8333, 0.1667, 0.1899], ["N", 0.1667, 0.6667, 0.2016], ["N", 0.3333, 1.0, 0.2016], ["N", 0.1667, 0.1667, 0.2016], ["N", 0.3333, 0.5, 0.2016], ["N", 0.5, 0.8333, 0.2016], ["N", 0.5, 0.3333, 0.2016], ["N", 0.6667, 0.6667, 0.2016], ["N", 0.8333, 1.0, 0.2016], ["N", 0.6667, 0.1667, 0.2016], ["N", 0.8333, 0.5, 0.2016], ["N", 0.0, 0.8333, 0.2016], ["N", 1.0, 0.3333, 0.2016], ["H", 0.3333, 1.0, 0.2202], ["H", 0.1667, 0.1667, 0.2202], ["H", 0.3333, 0.5, 0.2202], ["H", 0.5, 0.8333, 0.2202], ["H", 0.6667, 0.6667, 0.2202], ["H", 0.6667, 0.1667, 0.2202], ["H", 0.8333, 0.5, 0.2202], ["H", 0.0, 0.8333, 0.2202], ["H", 1.0, 0.3333, 0.2202], ["Sr", 0.182, 0.7935, 0.658], ["Sr", 0.3321, 0.8573, 0.7761], ["O", 0.0217, 0.3123, 0.5926], ["O", 0.5681, 0.5017, 0.6049], ["Sr", 0.2469, 0.8621, 0.8883], ["Sr", 0.5369, 0.4999, 0.6871], ["O", 0.0661, 0.3039, 0.8224], ["O", 0.3703, 0.685, 0.9665], ["O", 0.6332, 0.8705, 0.5466], ["O", 0.1766, 0.4548, 0.541], ["Sr", 0.6242, 0.1943, 0.888], ["O", 0.1871, 0.8272, 0.6114], ["O", 0.6589, 0.7715, 0.8518], ["O", 0.1791, 0.1453, 0.5948], ["Sr", 0.8072, 0.4126, 0.9475], ["Sr", 0.8841, 0.8421, 0.8718], ["Sr", 0.4543, 0.5967, 0.6299], ["O", 0.982, 0.0396, 0.6586], ["O", 0.4593, 0.123, 0.9759], ["Sr", 0.7866, 0.61, 0.63], ["O", 0.3314, 0.0526, 0.6555], ["O", 0.422, 0.2728, 0.7059], ["O", 0.0144, 0.9838, 0.5495], ["O", 0.1202, 0.6308, 0.6954], ["Sr", 0.8485, 0.0443, 0.9394], ["Sr", 0.8053, 0.2749, 0.6184], ["Tb", 0.6542, 0.0867, 0.5643], ["Sr", 0.5363, 0.83, 0.6832], ["Sr", 0.7645, 0.8499, 0.806], ["Sr", 0.8873, 0.8651, 0.6894], ["Sr", 0.5887, 0.8283, 0.7435], ["O", 0.1235, 0.7306, 0.7523], ["O", 0.3554, 0.3927, 0.6564], ["Sr", 0.5033, 0.5112, 0.8545], ["Sr", 0.22, 0.1689, 0.679], ["Sr", 0.219, 0.1713, 0.8196], ["O", 0.8817, 0.8586, 0.6024], ["Sr", 0.5142, 0.9451, 0.9493], ["O", 0.3384, 0.5664, 0.8404], ["O", 0.4403, 0.4133, 0.9665], ["O", 0.7525, 0.9669, 0.7068], ["O", 0.1609, 0.7774, 0.5469], ["O", 0.6939, 0.4188, 0.9072], ["Sr", 0.6003, 0.3956, 0.5679], ["Sr", 0.7697, 0.9308, 0.6334], ["O", 0.8751, 0.3429, 0.8702], ["O", 0.7426, 0.0359, 0.5963], ["O", 0.7432, 0.0812, 0.8145], ["O", 0.832, 0.9938, 0.7666], ["Sr", 0.663, 0.7194, 0.5731], ["O", 0.0166, 0.6164, 0.9193], ["O", 0.4582, 0.2973, 0.8394], ["O", 0.4534, 0.9782, 0.5462], ["O", 0.362, 0.7806, 0.916], ["O", 0.1961, 0.9961, 0.9145], ["Sr", 0.0985, 0.5036, 0.845], ["Sr", 0.0127, 0.932, 0.7608], ["O", 0.3456, 0.7183, 0.6504], ["Sr", 0.2831, 0.3839, 0.5745], ["O", 0.7795, 0.8236, 0.9127], ["O", 0.6774, 0.4001, 0.6586], ["O", 0.5462, 0.1614, 0.5955], ["Sr", 0.288, 0.0296, 0.5701], ["Sr", 0.219, 0.4934, 0.6756], ["Sr", 0.3571, 0.7207, 0.5553], ["O", 0.0047, 0.3741, 0.7649], ["Sr", 0.466, 0.285, 0.6294], ["Sr", 0.573, 0.8491, 0.8917], ["O", 0.3037, 0.9982, 0.8084], ["Sr", 0.1311, 0.5668, 0.6139], ["O", 0.6519, 0.7239, 0.6591], ["Sr", 0.453, 0.9547, 0.6241], ["Sr", 0.8829, 0.1421, 0.8485], ["O", 0.7127, 0.3001, 0.5453], ["Sr", 0.9561, 0.5667, 0.7775], ["Sr", 0.6083, 0.638, 0.9448], ["O", 0.8698, 0.1668, 0.5471], ["Tb", 0.889, 0.525, 0.8881], ["Sr", 0.8855, 0.1784, 0.6754], ["O", 0.9901, 0.4172, 0.6524], ["O", 0.3507, 0.6257, 0.593], ["Tb", 0.9608, 0.0887, 0.5795], ["O", 0.1417, 0.1817, 0.7777], ["O", 0.6679, 0.0568, 0.9149], ["O", 0.8025, 0.6265, 0.9643], ["O", 0.4681, 0.7386, 0.787], ["Sr", 0.0761, 0.8142, 0.8227], ["O", 0.1851, 0.8323, 0.9651], ["O", 0.9005, 0.7475, 0.7916], ["Sr", 0.9589, 0.4119, 0.5607], ["O", 0.4831, 0.9752, 0.8632], ["Tb", 0.1939, 0.6646, 0.9448], ["O", 0.9394, 0.7061, 0.6657], ["O", 0.795, 0.6302, 0.5483], ["O", 0.8023, 0.3074, 0.7025], ["O", 0.4879, 0.5359, 0.5475], ["Sr", 0.1043, 0.9845, 0.6262], ["Sr", 0.2447, 0.2427, 0.7345], ["O", 0.3645, 0.2304, 0.5473], ["O", 0.1031, 0.3047, 0.7081], ["Sr", 0.8731, 0.1852, 0.7308], ["Tb", 0.9488, 0.1933, 0.7885], ["O", 0.6755, 0.8579, 0.9644], ["O", 0.0278, 0.4938, 0.9667], ["O", 0.4217, 0.6166, 0.711], ["O", 0.4356, 0.9113, 0.7347], ["O", 0.9861, 0.9884, 0.8362], ["Sr", 0.9861, 0.7459, 0.5763], ["Sr", 0.1797, 0.5463, 0.7307], ["Tb", 0.8987, 0.494, 0.6788], ["Sr", 0.289, 0.152, 0.9468], ["Sr", 0.4817, 0.8103, 0.8308], ["Sr", 0.9887, 0.82, 0.9382], ["O", 0.1373, 0.6363, 0.8082], ["O", 0.7875, 0.1825, 0.9664], ["Sr", 0.2599, 0.512, 0.797], ["Sr", 0.2202, 0.8623, 0.7172], ["Sr", 0.565, 0.1878, 0.6859], ["O", 0.1024, 0.9984, 0.7186], ["Sr", 0.5229, 0.1348, 0.8266], ["O", 0.0097, 0.7113, 0.8647], ["O", 0.0413, 0.034, 0.9638], ["O", 0.6578, 0.0594, 0.6534], ["O", 0.8963, 0.5137, 0.5979]]}, "definitions": "The barrier for holes is the channel's valence edge less the insulator's, and that for electrons is the insulator's conduction edge less the channel's. By our own rule, the glass's valence edge passes over one filled level for every 20 anions, which in oxides usually puts it 0.2 to 0.7 eV under the highest, and with nitrogen can put it further. Its conduction edge passes over up to as many empty levels that are spread over fewer than ten atoms.", "run_times": ["r²SCAN and HSE06 on the channel's crystal in our DFT code (4 atoms): 11 s on 16 vCPUs (Intel Xeon).", "melt, quench and vibrations of the glass with PET-MAD, 6 runs (92 atoms): 839 to 1,090 s each on 4 vCPUs (AMD EPYC, Intel Xeon).", "r²SCAN relaxation of the glass in our DFT code, 6 runs (92 atoms): 147 to 1,183 s each on 16 vCPUs (AMD EPYC, Intel Xeon).", "levels of the glass in our DFT code, once with HSE06 and twice with dielectric-dependent PBE0, 6 runs (92 atoms): 291 to 490 s each on 16 vCPUs (AMD EPYC, Intel Xeon).", "melt and quench of the insulator on the channel with PET-MAD, 10 runs (292 atoms): 576 to 1,419 s each on 16 vCPUs (AMD EPYC, Intel Xeon).", "r²SCAN relaxation of the stack in our DFT code, 10 runs (382 atoms): 804 to 1,933 s each on 16 vCPUs (AMD EPYC, Intel Xeon)."]}